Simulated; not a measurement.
{"reaction": "AsH2(tBu) → AsH2 + tBu", "what": "Loss of tBu from (tert-butyl)arsine as a radical, in the gas", "ligands": {"tBu": "tert-butyl"}, "about": "Each species is calculated as one uncharged molecule in vacuum, in its lowest form found, whatever its form in a real solid, liquid or vapour. Molecules are chosen to fill series, and some have never been made.", "series": ["Loss of tBu from MH2(tBu) as a radical, in the gas", "Loss of X from AsH2X as a radical, in the gas", "Loss of tBu from As(tBu)Z2 as a radical, in the gas"], "method": {"program": "The DFT code, in Gaussian basis sets, with all electrons and scalar relativity (X2C).", "structures": "Shapes, conformers and spins were searched with the learned potential OrbMol-v2. The lowest few of each spin were then relaxed in PBE0-D3(BJ), which also gave the harmonic vibrations. That used x2c-TZVPPall on C and H, and the energies' basis on other atoms.", "energies": "Single points on those structures, each with a search for lower electronic states, in x2c-TZVPPall (quadruple zeta from K on) with added diffuse functions, and with no counterpoise correction. Open shells are unrestricted, and so is a singlet where that lowers it. Each species has the spin that is lowest in ωB97M-V, which is the main method. ωB97M(2) is a double hybrid.", "CCSD(T)": "On restricted Hartree–Fock orbitals, in x2c-TZVPPall, plus MP2's change on going to x2c-QZVPPall with added diffuse functions. Hf to Hg instead have cc-pwCVTZ-PP and cc-pwCVQZ-PP, with core potentials. The valence is correlated, with any shells just under it, and the rest is frozen. It isn't extrapolated to a complete basis.", "thermal_terms": "An ideal gas at 1 bar, of rigid rotors with PBE0-D3(BJ)'s unscaled harmonic vibrations. The entropy of modes under about 100 cm⁻¹ is damped by Grimme's formula. Only one conformer counts, so entropies and free energies of floppy molecules are rough. All the methods share these terms, and the spin–orbit shift.", "charges_and_bond_orders": "Intrinsic charges and spin populations come from the DFT code's own form of intrinsic atomic orbitals, and bond orders are Wiberg–Mayer indices in similar orbitals.", "spin_orbit_coupling": "Only degenerate radicals' first-order lowering is counted, from their PBE0 orbitals, or for a free atom from the DFT code's built-in PBE atom."}, "check_against_measurements": "On 36 measured main-group bond enthalpies (nearly all to H, halogens or alkyls, and none of them to Ga or In), ωB97M-V is off by a mean of 10 kJ/mol (3.1%), and passes the marks that were set beforehand. Its changes between like molecules are 18% off, and 40 of the 40 clear ones have the right sign. The other methods' mean errors are PBE0-D3(BJ) 4.7% on 39, r²SCAN-D4 5.4% on 39, ωB97M(2) 3.3%, CCSD(T) 3.3% on 38. Cases that the two ωB97M functionals were probably fitted to don't count for those.", "check_of_the_search": "Of 139 random reactions that were searched again, with 2.5 times the effort and other random starts, 0 of 263 species and 2 of 32 saddles came out over 4 kJ/mol lower. The largest fall in a barrier was 41 kJ/mol (13%). The reaction enthalpies moved by a mean of 0.1 kJ/mol (0.04%). That leaves out 1 whose repeat hadn't ended.", "products_less_reactants": {"enthalpy_at_298_K_kJ_per_mol": {"ωB97M-V": 234.2, "PBE0-D3(BJ)": 225.0, "r²SCAN-D4": 209.5, "ωB97M(2)": 248.1, "CCSD(T)": 244.1}, "agreement": "The 5 values agree on its sign. They span 39 kJ/mol, or 16% of ωB97M-V's.", "its_parts_kJ_per_mol": {"ωB97M-V electronic energy": 249.6, "spin–orbit shift": 0.0, "PBE0-D3(BJ) zero-point energy": -21.7, "heating to 298 K": 6.3}, "PBE0-D3(BJ)_entropy_at_298_K_J_per_mol_K": 184, "ωB97M-V_Gibbs_energy_at_1_bar_kJ_per_mol": {"298 K": 179, "500 K": 143, "700 K": 107}, "D3(BJ)_dispersion's_part_of_PBE0's_value_kJ_per_mol": 13.7}, "the_broken_bond_in_PBE0-D3(BJ)": {"ligand": "tBu", "distances_Å": {"As–C": 1.999}, "bond_order": 0.93, "relaxed_force_constant_N_per_m": 210, "ligand's_intrinsic_charge_e": -0.1, "ligand's_Bader_charge_e": -0.21, "electronic_energy_to_part_the_unrelaxed_fragments_kJ_per_mol": 272, "their_relaxation_afterwards_kJ_per_mol": {"the rest": 0, "the ligand": -32}}, "ceilings_on_the_rate": {"method": "A rough ceiling, as no path was searched: the equilibrium constant, times the rate at which the two products would rejoin if every collision of hard spheres 5 Å across did so, and at most kT/h. A barrier to rejoining, a change of spin or the need to line up makes the real rate lower, perhaps by powers of ten. It's the forward rate alone, in the high-pressure limit, so a small molecule at a reactor's pressure can be far slower, and a surface far faster. The rates aren't checked against measurements, and an error of 10 kJ/mol changes one 8-fold at 300 °C. The methods share their entropies, whose error can be tenfold too, and isn't in the spread.", "200 °C": {"log10_of_the_rate_per_s": {"ωB97M-V": -6.5, "PBE0-D3(BJ)": -5.5, "r²SCAN-D4": -3.8, "ωB97M(2)": -8.0, "CCSD(T)": -7.6}, "spread_across_methods_in_powers_of_ten": 4.3, "in_ωB97M-V": {"set_by": "the products' parting", "ΔH_kJ_per_mol": 234, "log10_of_the_prefactor_of_exp(−ΔH/RT)_per_s": 19.3}}, "300 °C": {"log10_of_the_rate_per_s": {"ωB97M-V": -2.0, "PBE0-D3(BJ)": -1.2, "r²SCAN-D4": 0.2, "ωB97M(2)": -3.3, "CCSD(T)": -2.9}, "spread_across_methods_in_powers_of_ten": 3.5, "in_ωB97M-V": {"set_by": "the products' parting", "ΔH_kJ_per_mol": 233, "log10_of_the_prefactor_of_exp(−ΔH/RT)_per_s": 19.2}}, "400 °C": {"log10_of_the_rate_per_s": {"ωB97M-V": 1.1, "PBE0-D3(BJ)": 1.8, "r²SCAN-D4": 3.0, "ωB97M(2)": 0.0, "CCSD(T)": 0.3}, "spread_across_methods_in_powers_of_ten": 3.0, "in_ωB97M-V": {"set_by": "the products' parting", "ΔH_kJ_per_mol": 232, "log10_of_the_prefactor_of_exp(−ΔH/RT)_per_s": 19.1}}}, "species": [{"species": "AsH2(tBu)", "name": "(tert-butyl)arsine", "formula": "C4H11As", "spin": "singlet", "starts_relaxed": {"by the learned potential": 24, "by DFT, until clearly higher": 1}, "in_PBE0-D3(BJ)": {"bonds_to_the_centre": [{"ligand": "H", "count": 2, "distances_Å": {"As–H": 1.522}, "bond_order": 0.98, "relaxed_force_constant_N_per_m": 277, "ligand's_intrinsic_charge_e": -0.03}, {"ligand": "tBu", "count": 1, "distances_Å": {"As–C": 1.999}, "bond_order": 0.93, "relaxed_force_constant_N_per_m": 210, "ligand's_intrinsic_charge_e": -0.1}], "angles_degrees": {"C–As–H": [96], "H–As–H": [92]}, "centre's_charge_e": {"intrinsic": 0.17, "Bader": 0.78}, "dipole_moment_D": 1.11, "highest_filled_level_eV": -7.02, "orbital_gap_eV": 6.68, "zero_point_energy_kJ_per_mol": 359.8, "entropy_at_298_K_J_per_mol_K": 355, "strongest_harmonic_infrared_bands_[cm⁻¹,km/mol]": [[2172, 100], [2185, 114], [3022, 61], [3030, 48], [3098, 67]], "atoms_Å": "As 0.000 0.000 0.000; H 0.376 1.442 -0.311; H -0.276 0.331 1.460; C -1.885 0.188 -2.120; C -1.900 0.164 -0.598; C -2.628 -1.076 -0.098; C -2.561 1.420 -0.056; H -1.357 1.064 -2.503; H -2.910 0.225 -2.503; H -1.408 -0.703 -2.534; H -2.644 -1.121 0.993; H -3.667 -1.064 -0.444; H -2.166 -1.994 -0.469; H -2.046 2.321 -0.394; H -3.599 1.477 -0.402; H -2.571 1.428 1.036"}}, {"species": "AsH2", "name": "arsenic dihydride", "formula": "H2As", "spin": "doublet", "⟨S²⟩_in_ωB97M-V": 0.753, "starts_relaxed": {"by the learned potential": 8, "by DFT, until clearly higher": 3}, "in_PBE0-D3(BJ)": {"bonds_to_the_centre": [{"ligand": "H", "count": 2, "distances_Å": {"As–H": 1.523}, "bond_order": 1.0, "relaxed_force_constant_N_per_m": 280, "ligand's_intrinsic_charge_e": -0.01}], "angles_degrees": {"H–As–H": [91]}, "centre's_charge_e": {"intrinsic": 0.02, "Bader": 0.55}, "centre's_intrinsic_spin_population": 1.05, "dipole_moment_D": 0.19, "highest_filled_level_eV": -6.86, "orbital_gap_eV": 3.76, "zero_point_energy_kJ_per_mol": 32.2, "entropy_at_298_K_J_per_mol_K": 225, "strongest_harmonic_infrared_bands_[cm⁻¹,km/mol]": [[1001, 18], [2181, 99], [2194, 110]], "atoms_Å": "As 0.000 0.000 0.000; H -0.343 -0.314 1.450; H 1.233 -0.890 0.081"}}, {"species": "tBu", "name": "tert-butyl radical", "formula": "C4H9", "smiles": "C[C](C)C", "spin": "doublet", "⟨S²⟩_in_ωB97M-V": 0.754}], "run_times": ["search over shapes, conformers and spins, with the learned potential OrbMol-v2, 3 runs (3 to 16 atoms): 9 to 69 s each on 4 vCPUs (AMD EPYC).", "PBE0-D3(BJ) relaxations and vibrations, in the DFT code (16 atoms): 43 s on 8 vCPUs (AMD EPYC).", "single points in four functionals, with PBE0's charges and bond orders, in the DFT code (16 atoms): 44 s on 8 vCPUs (AMD EPYC).", "PBE0-D3(BJ) relaxations and vibrations, in the DFT code, 2 runs (3 to 13 atoms): 29 to 42 s each on 4 vCPUs (AMD EPYC).", "single points in four functionals, with PBE0's charges and bond orders, in the DFT code, 2 runs (3 to 13 atoms): 12 to 39 s each on 4 vCPUs (AMD EPYC).", "CCSD(T) in a triple-zeta basis, and MP2 in a quadruple-zeta one, in the DFT code (16 atoms): 55 s on 16 vCPUs (AMD EPYC).", "CCSD(T) in a triple-zeta basis, and MP2 in a quadruple-zeta one, in the DFT code (3 atoms): 5 s on 4 vCPUs (AMD EPYC).", "CCSD(T) in a triple-zeta basis, and MP2 in a quadruple-zeta one, in the DFT code (13 atoms): 83 s on 8 vCPUs (AMD EPYC).", "PBE0-D3(BJ) single points of the two unrelaxed fragments, in the DFT code (3 atoms): 7 s on 4 vCPUs (AMD EPYC)."]}